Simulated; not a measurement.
{"formula": "CdHf2TeO8", "space_group": "Cmmm", "property": "band gap", "method": {"name": "HSE06, without phonons or spin–orbit coupling, but for the values that name the coupling", "program": "dft", "known_error": "In our tests on 31 oxides and halides of Zn, Cd, Ga, In, Ge, Sn or Sb, HSE06's gap was nearly always narrower than the measured one, by 0.55 eV on average."}, "notes": ["HSE06's band edges were sought on its k-mesh, at points where the ground state's bands lie at or near their edges, and where its own levels pointed to a narrower gap. So a place that symmetry doesn't fix is usually taken from those bands, and is only rough.", "The change that spin–orbit coupling makes to the gap is from HSE06 made self-consistent with it.", "Coordinates of k are in the reciprocal axes of the conventional cell."], "values": {"band_gap_eV": 3.79, "gap_type": "indirect", "valence_top_at": "near k = (0, 0.5, 0.5)", "conduction_bottom_at": "zone-boundary point k = (0, 1, 0)", "least_direct_gap_eV": 4.13, "least_direct_gap_at": "Γ", "band_gap_with_spin_orbit_eV": 3.79, "least_direct_gap_with_spin_orbit_eV": 4.14}, "structure": {"cell": {"a": 6.74, "b": 6.799, "c": 6.548}, "sites": [["Cd", "2a", 0, 0, 0], ["Hf", "4l", 0, 0.5, 0.2444], ["Te", "2d", 0, 0, 0.5], ["O", "4i", 0, 0.3177, 0], ["O", "4j", 0, 0.2884, 0.5], ["O", "8o", 0.1962, 0, 0.2887]], "relaxed_in": "r²SCAN", "starting_structure": "a calculated one from the Alexandria database"}, "ground_state": {"method": "r²SCAN", "program": "dft", "energy_above_hull_meV_per_atom": 34, "band_gap_eV": 2.75, "band_gap_with_spin_orbit_eV": 2.75, "magnetic_order": "none"}, "run_times": {"this_property": ["HSE06 single point with band energies (12 atoms, 64 k-points, bands at 1 k-point): 12 s on 16 vCPUs (AMD EPYC).", "HSE06 single point (12 atoms, 32 k-points): 12 s on 16 vCPUs (Intel Xeon).", "HSE06+SOC single point (12 atoms, 32 k-points): 88 s on 16 vCPUs (Intel Xeon).", "Together these used 30 vCPU-minutes."]}}